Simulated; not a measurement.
{"formula": "Mg8Pt2In", "space_group": "C2/m", "property": "electric field gradients and quadrupole couplings", "method": {"name": "r²SCAN", "program": "dft", "known_error": "These runs use's own PAW data, which differ from the ground state's."}, "notes": ["The gradients are for atoms at rest. Vzz is the tensor's principal value of largest size. A coupling is the size of eQVzz/h, for the isotope's tabulated quadrupole moment Q (Stone, IAEA, INDC(NDS)-0833, 2021). A site's number counts its element's sites in the structure's order.", "Spin–orbit coupling is left out, which can move the gradients at and beside Pt and In. In our tests it moved some heavy elements' by next to nothing, and Bi's in Bi₂Se₃ by over half.", "We haven't compared a gradient at Pt with measurement, so the known error doesn't cover it."], "caution": "Some of these results are doubtful; see the notes after them.", "values": {"sites": {"Mg1": {"Vzz_1e21_V_per_m2": 2.53, "asymmetry": 0.62, "isotope": "25Mg", "quadrupole_coupling_size_MHz": 12.2, "highest_NQR_line_MHz": 3.42}, "Mg2": {"Vzz_1e21_V_per_m2": -1.08, "asymmetry": 0.79, "isotope": "25Mg", "quadrupole_coupling_size_MHz": 5.2, "highest_NQR_line_MHz": 1.42}, "Mg3": {"Vzz_1e21_V_per_m2": 0.91, "asymmetry": 0.97, "isotope": "25Mg", "quadrupole_coupling_size_MHz": 4.36, "highest_NQR_line_MHz": 1.16}, "Mg4": {"Vzz_1e21_V_per_m2": -1.36, "asymmetry": 0.19, "isotope": "25Mg", "quadrupole_coupling_size_MHz": 6.55, "highest_NQR_line_MHz": 1.95}, "Pt": {"Vzz_1e21_V_per_m2": 7.02, "asymmetry": 0.27, "Vzz_axis": "at 14° to its shortest bond (to Mg)"}, "In": {"Vzz_1e21_V_per_m2": -8.9, "asymmetry": 0.73, "isotope": "115In", "quadrupole_coupling_size_MHz": 166, "highest_NQR_line_MHz": 26.5}}}, "structure": {"cell": {"a": 15.517, "b": 4.47, "c": 6.91, "beta": 114.52}, "sites": [["Mg", "4i", 0.1093, 0, 0.4641], ["Mg", "4i", 0.1782, 0, 0.9318], ["Mg", "4i", 0.3136, 0, 0.7213], ["Mg", "4i", 0.4722, 0, 0.2591], ["Pt", "4i", 0.3166, 0, 0.3269], ["In", "2a", 0, 0, 0]], "relaxed_in": "r²SCAN", "starting_structure": "a calculated one from the Alexandria database"}, "ground_state": {"method": "r²SCAN", "program": "dft", "energy_above_hull_meV_per_atom": 20, "magnetic_order": "none"}, "notes_on_the_results": {"notes": ["At Pt, a coarser mesh of k-points changes the gradient by 13%.", "By Löwdin's projections in the DFT code, Pt's d orbitals hold 9.52 electrons, and dxy + dx²−y² − (dxz + dyz)/2 − dz² is −0.02, with z along the axis of Vzz. These counts move charge from anions to cations, so they compare only between sites with like neighbours, and to about 0.03 electron. A positive imbalance makes Vzz more positive, but uneven p orbitals, which aren't counted, often outweigh it.", "The gradient at Pt is what is left of large parts that cancel.", "At Mg1, Mg2, Mg3, Mg4 and In, a coarser mesh of k-points may change the gradient by up to a quarter, or by 0.04 × 10²¹ V/m² where it is small.", "Where the asymmetry is near 1, Vzz's sign and axis say little.", "The remaining notes are on the crystal's structure and ground state.", "The crystal's relaxation moved far from the starting structure.", "The crystal's relaxation began in space group P1 with 11 atoms in the primitive cell, and ended within 0.03 Å of the higher symmetry of space group C2/m."]}, "run_times": {"this_property": ["r²SCAN single point with electric field gradients (11 atoms, 896 k-points): 35 s on 16 vCPUs (Intel Xeon).", "r²SCAN single point with electric field gradients on a coarser k-mesh as a check (11 atoms, 432 k-points): 1.8 min on 4 vCPUs (Intel Xeon).", "r²SCAN single point (11 atoms, 432 k-points): 38 s on 16 vCPUs (Intel Xeon).", "Together these used 27 vCPU-minutes."]}}